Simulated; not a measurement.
{"formula": "NH4CsF2", "space_group": "Pnma", "property": "point defect", "of": {"defect": "Cs vacancy"}, "method": {"name": "DD-RSH-CAM supercell at one k-point, with the atoms held where r²SCAN left them after a search in PBEsol, and corrected for its size", "program": "VASP 6.6.1, with our DFT code for the band gap and the permittivities, and pydefect 0.10.1 for the correction"}, "notes": ["Charges from +1 to −1 were calculated, in a supercell of 128 atoms whose images lie 11.0 Å apart. There, at one mean-value k-point, away from Γ, VASP relaxed six defect structures with PBEsol, and then, with r²SCAN, the best at each charge that the defect held. A relaxation stops, often at its first step in the second functional, once it is predicted to gain under 4 meV more in the first or 8 meV in the second, and that gain is counted. One that runs out of steps may have up to 50 meV left. The size correction (after Kumagai and Oba) uses a static permittivity of 6.5 to 9.2 by axis.", "Only the nearest neighbours are listed, so longer bonds may be left out.", "In our tests on seven alkali halides, DD-RSH-CAM's gap was within 0.45 eV of the measured one in five, and 0.8 and 1.3 eV too wide in the two fluorides. So this gap may be too wide, and levels may lie nearer one edge or both than is given.", "The remaining notes are on the crystal's structure and ground state.", "The gap in r²SCAN is typically 20 to 30% too narrow, by our tests."], "caution": "Some of these results are doubtful; see the notes after them.", "values": {"host_band_gap_eV": 11.54, "stable_charges": null, "transition_levels": [{"charges": "0/-1", "above_valence_band_eV": null, "below_conduction_band_eV": null}]}, "structure": {"cell": {"a": 7.189, "b": 4.139, "c": 13.622}, "sites": [["Cs", "4c", 0.1084, 0.25, 0.1444], ["N", "4c", 0.3574, 0.25, 0.8934], ["H", "4c", 0.2658, 0.25, 0.8331], ["H", "4c", 0.4895, 0.25, 0.8639], ["H", "8d", 0.1698, 0.545, 0.4361], ["F", "4c", 0.1365, 0.25, 0.7398], ["F", "4c", 0.2593, 0.25, 0.4984]], "relaxed_in": "r²SCAN", "starting_structure": "a calculated one from the Materials Project"}, "ground_state": {"method": "r²SCAN", "program": "our DFT code", "energy_above_hull_meV_per_atom": 0, "magnetic_order": "none"}, "notes_on_the_results": {"notes": ["VASP then ran DD-RSH-CAM on two of the defect's structures and on the perfect cell, with the atoms held. Those are the states that were stable in r²SCAN or might become so, and the hybrid hasn't tested any other charge. The valence-band top is the perfect cell's highest level, moved by r²SCAN's step from its k-point to the true top, and the gap of 11.5 eV is DD-RSH-CAM's by our DFT code. DD-RSH-CAM's share of exact exchange falls from 100% at short range to 47% at long range, which is the inverse of the crystal's electronic permittivity, and is half way between at 0.4 Å.", "The study in r²SCAN has these doubts. A hole traps itself beside it by 2.43 eV, and in the perfect crystal by 2.64 eV, so the defect hardly binds it, and the energy and levels at a charge of 0 aren't counted. The hybrid ran only on its structures, so a level beside a charge of 0 isn't settled here either.", "As the Fermi level rises through the gap, the defect's charge seems to go from 0 to −1. (0/−1) isn't settled, and came out 3.73 eV above the valence-band top and 7.81 eV below the conduction-band bottom. No positive state was found to be stable in the gap (but no starting structure put a second hole into the first one's distortion).", "Counting from the valence-band top, the study from r²SCAN's energies, in HSE06's gap of 7.7 eV, has (0/−1) at 2.43 eV. That puts (0/−1) 5.29 eV below HSE06's conduction-band bottom. That study's energy at a charge of 0 isn't plain r²SCAN's, whose self-interaction tends to spread a carrier. The trapped hole's energy is taken from its orbital, as calculated in the same structure without that carrier. Not all of that study's levels are settled.", "At a charge of −1, its 7 nearest F (at first 3.02 to 3.18 Å away) move by 0.2 to 0.4 Å outwards, and its 10 nearest H (at first 3.36 to 3.56 Å away) move by under 0.05 Å on average. At a charge of 0, with one unpaired electron and 85% of the atoms' spin on one F, one F atom nearby moves 2.7 Å, and then has 1 F at 2.09 Å and 2 H at 2.14 to 2.53 Å.", "With self-interaction taken out, the study in r²SCAN traps a hole 2.43 eV from the valence-band top, at a charge of 0. Methods can differ by half an eV or more on such a carrier, even on one structure."], "on_the_method": {"known_error": "This sort of defect wasn't checked systematically, but donors' levels deeper than 0.1 eV were 0.4 eV from measured ones on average, and anion vacancies' 0.2 eV."}}, "run_times": {"this_property": ["Our DFT code, r²SCAN DFPT permittivity and Born charges with their ground state (32 atoms, 24 k-points, further k-points of its own for the field's response): 14 s on 16 vCPUs (AMD EPYC).", "Our DFT code, RPA@r²SCAN dielectric matrix at one q-point with its ground state (32 atoms, 2 k-points, 1,691 empty bands, 150 eV screening cutoff): 65 s on 16 vCPUs (AMD EPYC).", "Our DFT code, DD-RSH-CAM single point (32 atoms, 18 k-points): 63 s on 16 vCPUs (AMD EPYC).", "Our DFT code, DD-RSH-CAM's screened stand-in single point with band energies (32 atoms, 18 k-points, bands at 1 k-point): 93 s on 16 vCPUs (AMD EPYC).", "Our DFT code, r²SCAN single point (32 atoms, 24 k-points): 13 s on 4 vCPUs (AMD EPYC).", "Our DFT code, r²SCAN single point (32 atoms, 96 k-points): 8 s on 16 vCPUs (AMD EPYC).", "Our DFT code, HSE06 single point with band energies (32 atoms, 18 k-points, bands at 1 k-point): 39 s on 16 vCPUs (AMD EPYC).", "Our DFT code, r²SCAN single point with band energies (32 atoms, 48 k-points, bands at 4 k-points): 22 s on 4 vCPUs (AMD EPYC).", "Our DFT code, r²SCAN DFPT Γ-point phonons, permittivity and Born charges with their ground state (32 atoms, 24 k-points, further k-points of its own for the field's response): 57 s on 16 vCPUs (AMD EPYC).", "pydefect, finite-size charge corrections, 16 runs: 2 to 5 s each on 4 vCPUs (AMD EPYC), summing to 45 s.", "Its runs, timed or not, include those on the perfect crystal, and the semilocal search for the defect's structures."]}}